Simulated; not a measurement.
{"material": "amorphous SiO₂/largely crystalline HfO₂ with an oxide layer of 75% Ti and 25% Ce", "family": "dipole layers between amorphous silica and largely crystalline hafnia", "design": {"dopant": "Ti", "codopant": "Ce", "share": 25}, "added_cations_1e14_per_cm2": {"Ce": 1.81, "Ti": 5.44}, "method": "Learned potentials made this structure. NEP89 quenched the two films, and PET-MAD relaxed them, and then, with every mass set to 25 u, melted the middle of the stack at 5000 K, held it at 3200 K for 4.5 ps, cooled it to 1400 K in 9 ps and then to 100 K, and relaxed it. r²SCAN at 500 eV (PAW, Γ point, dipole correction) then relaxed it for up to 12 steps, towards 0.12 eV/Å. Atoms tagged 0 stayed where the potentials put them, and those tagged 2 moved as one body. The undoped stacks' and crystalline oxides' values were calculated beforehand in the DFT code, with the same PAW files. A threshold shift is the vacuum step of a blank, which is the same stack with a layer of HfO₂, less this stack's.", "check_against_measurements": "This method missed its check: for six elements, differences between mean shifts were 0.32 V off, where 0.25 was allowed and predicting no change gives 0.44. That supports a large change's direction, and not its size. The other quantities are unchecked. No measured shift was compared for Ce. Measured with Ti alone, in other stacks: about +0.25 V for 1 nm of its oxide (Maeng et al., Applied Physics Letters 96, 082905, 2010).", "limits": "There is no silicon channel, gate metal or fixed charge, and the layer was put at the interface by hand. The potentials have no explicit long-range electrostatics. PET-MAD's energies favour large dipoles more than r²SCAN's do, so it probably exaggerates differences between layers. The slab's free faces can set its gap. The melt's height is fixed by an assumed volume for each oxide, which the added thickness mostly repeats.", "note": "This is one small glass. Its step scatters from glass to glass by 0.6 to 1.2 V, depending on the layer, so only the mean of many is a prediction. A state's shares are as the DFT code divides it among the atoms, and another division would give other shares.", "zero_of_the_shifts": "The blank only adds HfO₂ to HfO₂, which should shift nothing, yet its vacuum step lies 0.26 ± 0.05 V from that of the stack with no layer, for an unknown cause. So the zero of these shifts is unsure by about that much, and those from the blank were mostly more negative than the measured ones.", "threshold_shift_of_all_cells_V": {"mean": -0.278, "standard_error": 0.061, "cells": 122, "mean_from_the_stack_with_no_layer": -0.015}, "r2SCAN": {"vacuum_step_hafnia_less_silica_eV": -0.128, "slab_gap_eV": 0.862, "highest_filled_state_shares": {"O": 0.95, "Si": 0.0, "Hf": 0.05, "Ce": 0.0, "Ti": 0.0}, "lowest_empty_state_shares": {"O": 0.04, "Si": 0.0, "Hf": 0.0, "Ce": 0.95, "Ti": 0.01}, "threshold_shift_V": -1.442, "largest_force_left_eV_per_angstrom": 0.116, "dopants": {"Ce": {"effective_coordination_number": 3.92, "oxygen_bond_angstrom": 2.15, "share_of_its_oxygens_on_Si": 0.33, "share_of_its_oxygens_on_Hf": 0.44}, "Ti": {"effective_coordination_number": 4.22, "oxygen_bond_angstrom": 1.864, "share_of_its_oxygens_on_Si": 0.36, "share_of_its_oxygens_on_Hf": 0.52}}, "Si_O_Si_bridges": 42, "oxygens_on_one_Si": 12, "O_O_bonds": 0}, "structure_from_the_learned_potentials": {"cell_angstrom": [10.5, 10.5, 29.0], "elements": "O Si Si O O Si Si O O Si O O O O O O Si Si O O O O O Si O O O O O Si O O Si Si Si O O O O O Si O Si O O Si O Si O O O O O O Si Si Si O Si O Si O O O O O Si Si Si O O O O O O O Hf O O Hf Hf O Hf O Hf O O Hf O O O Hf O O Hf O Hf O O Hf O O O O Hf O O O Hf Hf O O O Hf O Hf O Hf O O O Hf O Hf O Hf O O O Hf O O Hf O O Hf O Hf O O O Hf O O O Ce O O O Ti O Ti Ti O Ti O Ce O O O O O O O O Ti Ti O", "tags": "011101101001001000001100111100000101100011010011010001100011010011011000122121121211212112122221111211222212211222212111211221121211122122112122111111111111111111111111", "positions_angstrom": [[3.617, 1.126, 7.324], [2.558, 9.318, 14.848], [8.474, 1.561, 11.835], [8.321, 1.2, 10.248], [2.63, 7.328, 5.497], [8.372, 2.578, 15.655], [3.152, 2.108, 11.466], [6.095, 4.151, 5.734], [2.747, 5.276, 15.306], [1.507, 3.139, 6.12], [9.418, 0.23, 5.951], [1.677, 8.347, 9.683], [2.141, 4.634, 5.881], [0.182, 6.115, 5.943], [6.138, 2.936, 10.09], [10.441, 2.784, 5.787], [6.279, 2.517, 5.924], [1.749, 6.162, 6.273], [7.219, 9.412, 6.802], [8.988, 1.961, 7.874], [3.372, 0.641, 12.095], [9.945, 9.106, 16.182], [2.459, 2.173, 5.223], [8.832, 9.543, 6.903], [6.505, 4.637, 12.124], [4.045, 8.858, 10.811], [9.864, 8.188, 10.574], [1.419, 9.47, 11.8], [9.32, 8.074, 6.507], [2.61, 7.685, 8.592], [4.846, 8.746, 6.264], [6.202, 2.205, 7.523], [6.778, 5.261, 6.724], [6.816, 6.189, 11.785], [9.443, 6.507, 6.879], [0.263, 0.349, 9.959], [7.008, 2.066, 12.348], [1.699, 2.822, 7.715], [9.465, 6.393, 8.51], [7.808, 2.2, 5.472], [0.582, 9.278, 10.414], [5.563, 6.742, 10.94], [3.26, 8.761, 6.04], [4.119, 4.208, 18.17], [5.09, 1.649, 5.208], [9.194, 1.832, 6.249], [2.92, 1.81, 9.89], [3.058, 9.552, 11.968], [9.324, 9.931, 8.402], [9.522, 2.827, 11.852], [3.969, 6.852, 8.906], [2.619, 8.9, 7.518], [6.53, 4.688, 8.224], [0.376, 4.668, 13.647], [6.03, 3.167, 11.68], [3.077, 2.262, 8.351], [6.088, 8.315, 7.17], [6.265, 6.781, 6.68], [9.547, 6.61, 10.144], [1.184, 10.255, 14.718], [3.602, 1.123, 5.693], [4.442, 2.962, 12.015], [8.343, 5.433, 6.38], [1.749, 6.509, 7.88], [8.113, 6.311, 10.837], [2.036, 0.637, 17.907], [5.746, 3.326, 8.601], [9.387, 0.867, 9.104], [4.931, 7.763, 9.914], [5.972, 8.356, 8.803], [3.092, 10.142, 5.19], [4.138, 3.494, 8.451], [9.872, 2.429, 19.85], [0.416, 7.82, 21.786], [0.465, 9.572, 23.741], [2.057, 7.968, 15.593], [1.831, 9.57, 22.266], [2.152, 6.38, 17.661], [4.431, 9.707, 19.76], [7.08, 2.563, 22.285], [0.439, 4.284, 19.634], [5.668, 0.818, 21.796], [5.961, 0.667, 19.678], [1.905, 2.458, 19.984], [9.671, 4.314, 23.377], [1.516, 5.951, 20.186], [8.524, 9.568, 23.806], [7.859, 6.032, 17.922], [1.692, 9.572, 20.181], [8.191, 4.313, 21.998], [4.189, 6.508, 19.954], [7.08, 6.064, 22.284], [3.266, 9.568, 23.801], [8.525, 6.067, 23.806], [1.83, 2.569, 22.264], [6.974, 9.482, 20.21], [5.649, 8.039, 19.444], [9.997, 0.321, 18.011], [3.75, 8.149, 17.98], [7.083, 9.565, 22.28], [10.015, 5.971, 16.552], [3.261, 8.914, 13.424], [5.71, 2.563, 23.757], [5.664, 4.313, 21.798], [1.83, 6.07, 22.266], [2.946, 7.82, 21.982], [6.887, 6.165, 20.06], [8.194, 7.815, 21.993], [9.67, 7.816, 23.376], [5.346, 4.891, 19.674], [9.016, 3.077, 17.037], [5.665, 7.809, 21.798], [8.524, 2.563, 23.81], [9.672, 0.817, 23.375], [5.71, 6.062, 23.757], [2.302, 7.645, 19.446], [0.414, 4.319, 21.785], [4.036, 10.135, 17.631], [6.009, 9.605, 17.741], [9.137, 1.064, 15.479], [0.467, 2.569, 23.742], [3.991, 6.345, 16.688], [6.66, 2.612, 20.193], [4.413, 4.317, 23.379], [5.709, 9.566, 23.748], [2.711, 2.647, 17.887], [6.762, 2.381, 15.848], [2.948, 0.818, 21.98], [8.658, 3.777, 14.599], [4.413, 7.816, 23.379], [9.528, 7.066, 13.976], [0.63, 8.161, 18.378], [0.721, 0.752, 19.61], [2.944, 4.322, 21.982], [0.466, 6.067, 23.743], [8.114, 9.73, 17.299], [0.419, 0.823, 21.784], [4.414, 0.816, 23.377], [9.121, 4.884, 19.063], [4.6, 1.509, 18.346], [8.197, 0.816, 21.99], [8.228, 2.833, 18.822], [3.267, 2.569, 23.793], [3.267, 6.07, 23.798], [6.704, 4.166, 18.103], [2.324, 3.541, 14.633], [6.878, 7.059, 13.14], [8.112, 7.975, 18.169], [1.172, 2.209, 16.018], [0.362, 0.635, 16.338], [7.644, 6.135, 15.804], [6.631, 7.439, 14.92], [9.337, 5.531, 14.92], [0.06, 5.497, 10.808], [0.304, 4.074, 11.981], [5.256, 4.866, 15.774], [9.501, 9.259, 14.09], [7.569, 0.972, 18.375], [8.953, 0.26, 12.644], [5.768, 6.527, 17.893], [4.94, 7.539, 15.372], [7.488, 9.03, 15.347], [3.608, 10.156, 15.714], [1.288, 3.95, 17.926], [3.75, 2.665, 16.09], [5.436, 3.418, 16.666], [0.799, 7.338, 16.858], [1.917, 3.015, 12.062]]}, "structure_after_r2SCAN": {"cell_angstrom": [10.5, 10.5, 29.0], "elements": "O Si Si O O Si Si O O Si O O O O O O Si Si O O O O O Si O O O O O Si O O Si Si Si O O O O O Si O Si O O Si O Si O O O O O O Si Si Si O Si O Si O O O O O Si Si Si O O O O O O O Hf O O Hf Hf O Hf O Hf O O Hf O O O Hf O O Hf O Hf O O Hf O O O O Hf O O O Hf Hf O O O Hf O Hf O Hf O O O Hf O Hf O Hf O O O Hf O O Hf O O Hf O Hf O O O Hf O O O Ce O O O Ti O Ti Ti O Ti O Ce O O O O O O O O Ti Ti O", "tags": "011101101001001000001100111100000101100011010011010001100011010011011000122121121211212112122221111211222212211222212111211221121211122122112122111111111111111111111111", "positions_angstrom": [[3.617, 1.126, 7.324], [3.05, 9.242, 14.81], [8.65, 1.628, 11.872], [8.442, 1.25, 10.289], [2.63, 7.328, 5.497], [8.885, 2.488, 15.612], [3.232, 2.065, 11.451], [6.095, 4.151, 5.734], [3.303, 5.282, 15.235], [1.507, 3.139, 6.12], [9.418, 0.23, 5.951], [1.671, 8.314, 9.689], [2.141, 4.634, 5.881], [0.182, 6.115, 5.943], [6.175, 2.899, 10.07], [10.441, 2.784, 5.787], [6.279, 2.517, 5.924], [1.749, 6.162, 6.273], [7.219, 9.412, 6.802], [8.988, 1.961, 7.874], [3.368, 0.598, 12.088], [10.464, 9.141, 16.114], [2.459, 2.173, 5.223], [8.832, 9.543, 6.903], [6.498, 4.632, 12.086], [4.046, 8.881, 10.712], [9.867, 8.175, 10.594], [1.46, 9.384, 11.846], [9.32, 8.074, 6.507], [2.61, 7.685, 8.592], [4.846, 8.746, 6.264], [6.202, 2.205, 7.523], [6.778, 5.261, 6.724], [6.888, 6.162, 11.744], [9.443, 6.507, 6.879], [0.321, 0.305, 9.948], [7.162, 2.105, 12.354], [1.699, 2.822, 7.715], [9.465, 6.393, 8.51], [7.808, 2.2, 5.472], [0.602, 9.244, 10.446], [5.624, 6.796, 10.963], [3.26, 8.761, 6.04], [4.748, 4.127, 18.193], [5.09, 1.649, 5.208], [9.194, 1.832, 6.249], [2.975, 1.768, 9.877], [3.121, 9.508, 11.936], [9.324, 9.931, 8.402], [9.669, 2.92, 11.857], [3.969, 6.852, 8.906], [2.619, 8.9, 7.518], [6.53, 4.688, 8.224], [0.738, 4.779, 13.587], [6.122, 3.129, 11.664], [3.077, 2.262, 8.351], [6.088, 8.315, 7.17], [6.265, 6.781, 6.68], [9.594, 6.588, 10.137], [1.708, 10.194, 14.706], [3.602, 1.123, 5.693], [4.554, 2.844, 12.03], [8.343, 5.433, 6.38], [1.749, 6.509, 7.88], [8.156, 6.209, 10.758], [2.534, 0.66, 17.735], [5.746, 3.326, 8.601], [9.435, 0.862, 9.109], [4.947, 7.753, 9.906], [5.972, 8.356, 8.803], [3.092, 10.142, 5.19], [4.138, 3.494, 8.451], [10.5, 2.375, 19.778], [1.085, 7.75, 21.72], [1.134, 9.502, 23.674], [2.58, 7.894, 15.567], [2.5, 9.5, 22.2], [2.771, 6.227, 17.639], [5.061, 9.602, 19.69], [7.748, 2.493, 22.218], [1.059, 4.22, 19.562], [6.337, 0.748, 21.73], [6.567, 0.598, 19.629], [2.549, 2.378, 19.96], [10.34, 4.244, 23.31], [2.15, 5.868, 20.112], [9.192, 9.497, 23.74], [8.451, 5.972, 17.876], [2.33, 9.524, 20.084], [8.86, 4.243, 21.931], [4.821, 6.455, 19.912], [7.748, 5.994, 22.218], [3.935, 9.498, 23.734], [9.194, 5.997, 23.74], [2.499, 2.499, 22.197], [7.625, 9.432, 20.124], [6.304, 7.97, 19.417], [10.546, 0.22, 18.016], [4.28, 8.09, 17.891], [7.752, 9.495, 22.213], [10.543, 5.897, 16.448], [3.536, 8.808, 13.31], [6.378, 2.493, 23.69], [6.333, 4.243, 21.732], [2.498, 6.0, 22.199], [3.614, 7.75, 21.916], [7.543, 6.102, 19.989], [8.863, 7.745, 21.926], [10.338, 7.746, 23.31], [5.993, 4.845, 19.647], [9.571, 3.0, 16.969], [6.334, 7.739, 21.731], [9.193, 2.493, 23.743], [10.34, 0.747, 23.308], [6.379, 5.992, 23.69], [2.926, 7.583, 19.419], [1.083, 4.248, 21.718], [4.657, 10.027, 17.525], [6.588, 9.534, 17.643], [9.579, 0.946, 15.48], [1.136, 2.499, 23.675], [4.602, 6.279, 16.656], [7.278, 2.544, 20.13], [5.082, 4.247, 23.312], [6.378, 9.496, 23.681], [3.393, 2.592, 18.008], [7.271, 2.298, 15.812], [3.617, 0.748, 21.914], [9.125, 3.71, 14.564], [5.082, 7.746, 23.312], [9.785, 7.104, 13.941], [1.242, 8.053, 18.307], [1.308, 0.68, 19.553], [3.613, 4.252, 21.916], [1.134, 5.997, 23.676], [8.677, 9.702, 17.23], [1.088, 0.753, 21.718], [5.083, 0.746, 23.31], [9.761, 4.827, 18.987], [5.182, 1.395, 18.306], [8.865, 0.746, 21.923], [8.831, 2.776, 18.767], [3.936, 2.498, 23.726], [3.936, 6.0, 23.731], [7.307, 4.109, 18.046], [2.684, 3.54, 14.696], [7.14, 7.005, 13.076], [8.675, 7.918, 18.074], [1.461, 2.146, 15.664], [0.916, 0.536, 16.329], [8.122, 6.066, 15.773], [7.187, 7.406, 14.862], [9.763, 5.505, 14.852], [0.174, 5.534, 10.78], [0.499, 4.126, 11.961], [5.808, 4.796, 15.749], [9.966, 9.305, 14.036], [8.131, 0.93, 18.296], [9.195, 0.354, 12.679], [6.347, 6.46, 17.87], [5.516, 7.515, 15.37], [8.028, 9.014, 15.258], [4.178, 10.046, 15.606], [1.87, 3.774, 17.823], [4.209, 2.659, 16.1], [5.981, 3.348, 16.627], [1.436, 7.155, 16.839], [2.047, 3.025, 12.021]]}, "run_times": ["melt and quench of 2 cells with the learned potential PET-MAD, 64 runs (168 atoms): 2,931 to 5,860 s each on 4 vCPUs (AMD EPYC).", "r²SCAN relaxation, 128 runs (168 atoms): 215 to 11,271 s each on 16 vCPUs (AMD EPYC, Intel Xeon).", "HSE06 single point, 4 runs (168 atoms): 455 to 694 s each on 16 vCPUs (AMD EPYC)."]}